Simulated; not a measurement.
{"material": "amorphous Nd₀.₆Ti₀.₄O₁.₇ on GaN", "family": "amorphous insulators on GaN and silicon carbide", "design": {"channel": "GaN", "host": "Nd", "guest": "Ti", "share": 0.4, "nitrogen": 0}, "what": "one periodic stack of amorphous Nd₀.₆Ti₀.₄O₁.₇ and GaN(0001), with two interfaces", "formula": "Ga120Nd24Ti16H18N120O77", "method": "Quenched from the melt with the learned potential PET-MAD, and partly relaxed in r²SCAN (our DFT code) with the channel's inner planes held. The barriers use this stack's line-up, HSE06 edges for the channel, and dielectric-dependent PBE0 edges for the vibrating glass. The channel is two mirrored halves, whose backs are capped with hydrogen and face each other across a gap.", "check_against_measurements": {"summary": "Barriers for holes were compared with 18 photoemission values from three groups, mostly of simple oxides on GaN. A change of insulator within one group's values was 0.63 eV off, against 1.03 eV for predicting no change, but among the metal oxides alone it was hardly better than predicting no change. Barriers for electrons failed the same check (1.6 eV off, no better than no change), and oxynitrides, the interface's own dipole and the other properties are unchecked.", "properties": {"barrier for holes": {"bar": "missed, with an error in a change of 0.63 eV, where 0.5 was allowed and predicting no change gives 1.03", "least_change_taken_as_resolved": "0.65 eV"}}, "failed": {"barrier for electrons": "an error in a change of 1.63 eV, against a bar of 0.50 and 1.60 for predicting no change"}}, "known_limit": "Against 12 measured cases on GaN and SiC, ten of this method's conduction edges were within about 0.8 eV, as often high as low. MgO's was about 3 eV too low, and that of an oxide of Al and Ti 1.5 eV too high. So a change in the barrier for electrons between insulators was no better than predicting none. Where our DFT code holds a lanthanide's 4f shell in the core, it uses pslibrary's PAW files with an added f projector. That projector was set by agreement with VASP, so a repeat in VASP isn't wholly independent.", "caveats": ["The learned potential treated Nd as La. DFT has Nd with its 4f shell in the core, so the edges leave out any 4f levels.", "By our own rule, a cell is partly crystallised if its cations' strongest Bragg peak is over half a perfect crystal's. Glassy ones have 0.15 to 0.4 of it, and some lie between.", "The hybrid's gaps of these glasses can miss those of real films by about 2 eV either way. Silica's is 9.9 eV against a measured 8.9 (Afanas'ev and Stesmans, 2000), and MgO's barriers on GaN are 2.3 eV for holes and 0.1 for electrons, against a measured 1.2 and 2.8 (Supardan and colleagues, 2019)."], "quench_ps": 13.8, "partly_crystallised": false, "strongest_bragg_peak_of_the_cations": 0.192, "barriers_ev": {"electrons": 1.536, "holes": 0.504}, "r2scan_gap_at_one_k_point_ev": 2.315, "largest_force_left_ev_angstrom": 0.265, "structure_from_learned_potential": {"lattice_angstrom": [[9.567, 5.524, 0.0], [-9.567, 5.524, 0.0], [0.0, 0.0, 46.784]], "sites_fractional": [["Ga", 0.0004, 0.5106, 0.6003], ["Ga", 0.1688, 0.8398, 0.5974], ["Ga", 0.002, 0.0053, 0.6003], ["Ga", 0.1642, 0.3336, 0.602], ["Ga", 0.332, 0.6715, 0.6002], ["Ga", 0.34, 0.1715, 0.6008], ["Ga", 0.5002, 0.4989, 0.5992], ["Ga", 0.6679, 0.8376, 0.5908], ["Ga", 0.4978, 0.0032, 0.5988], ["Ga", 0.6694, 0.3421, 0.5985], ["Ga", 0.8352, 0.6711, 0.5994], ["Ga", 0.8347, 0.1752, 0.6015], ["N", 0.1698, 0.6722, 0.5854], ["N", 0.3347, 0.0045, 0.5848], ["N", 0.1701, 0.1716, 0.5869], ["N", 0.3325, 0.5032, 0.5882], ["N", 0.4992, 0.8357, 0.5856], ["N", 0.5015, 0.3367, 0.5849], ["N", 0.6669, 0.6691, 0.5857], ["N", 0.8342, 0.0076, 0.5862], ["N", 0.6667, 0.1702, 0.587], ["N", 0.8349, 0.5068, 0.5848], ["N", 0.0001, 0.8379, 0.5859], ["N", 0.0013, 0.3408, 0.5875], ["Ga", 0.1666, 0.6668, 0.5439], ["Ga", 0.3333, 0.0012, 0.5436], ["Ga", 0.1681, 0.168, 0.5449], ["Ga", 0.3325, 0.4998, 0.545], ["Ga", 0.4974, 0.8333, 0.543], ["Ga", 0.4997, 0.3328, 0.5438], ["Ga", 0.6668, 0.6645, 0.5431], ["Ga", 0.8363, 0.0037, 0.5434], ["Ga", 0.6671, 0.1674, 0.5446], ["Ga", 0.8339, 0.5007, 0.5437], ["Ga", 0.9999, 0.8339, 0.5441], ["Ga", 0.0008, 0.3349, 0.5451], ["N", 0.0, 0.5, 0.5305], ["N", 0.1667, 0.8333, 0.5305], ["N", 0.0, 0.0, 0.5305], ["N", 0.1667, 0.3333, 0.5305], ["N", 0.3333, 0.6667, 0.5305], ["N", 0.3333, 0.1667, 0.5305], ["N", 0.5, 0.5, 0.5305], ["N", 0.6667, 0.8333, 0.5305], ["N", 0.5, 0.0, 0.5305], ["N", 0.6667, 0.3333, 0.5305], ["N", 0.8333, 0.6667, 0.5305], ["N", 0.8333, 0.1667, 0.5305], ["Ga", 0.0, 0.5, 0.4887], ["Ga", 0.1667, 0.8333, 0.4887], ["Ga", 0.0, 0.0, 0.4887], ["Ga", 0.1667, 0.3333, 0.4887], ["Ga", 0.3333, 0.6667, 0.4887], ["Ga", 0.3333, 0.1667, 0.4887], ["Ga", 0.5, 0.5, 0.4887], ["Ga", 0.6667, 0.8333, 0.4887], ["Ga", 0.5, 0.0, 0.4887], ["Ga", 0.6667, 0.3333, 0.4887], ["Ga", 0.8333, 0.6667, 0.4887], ["Ga", 0.8333, 0.1667, 0.4887], ["N", 0.1667, 0.6667, 0.475], ["N", 0.3333, 1.0, 0.475], ["N", 0.1667, 0.1667, 0.475], ["N", 0.3333, 0.5, 0.475], ["N", 0.5, 0.8333, 0.475], ["N", 0.5, 0.3333, 0.475], ["N", 0.6667, 0.6667, 0.475], ["N", 0.8333, 1.0, 0.475], ["N", 0.6667, 0.1667, 0.475], ["N", 0.8333, 0.5, 0.475], ["N", 0.0, 0.8333, 0.475], ["N", 1.0, 0.3333, 0.475], ["Ga", 0.1667, 0.6667, 0.4332], ["Ga", 0.3333, 1.0, 0.4332], ["Ga", 0.1667, 0.1667, 0.4332], ["Ga", 0.3333, 0.5, 0.4332], ["Ga", 0.5, 0.8333, 0.4332], ["Ga", 0.5, 0.3333, 0.4332], ["Ga", 0.6667, 0.6667, 0.4332], ["Ga", 0.8333, 1.0, 0.4332], ["Ga", 0.6667, 0.1667, 0.4332], ["Ga", 0.8333, 0.5, 0.4332], ["Ga", 0.0, 0.8333, 0.4332], ["Ga", 1.0, 0.3333, 0.4332], ["N", 0.0, 0.5, 0.4195], ["N", 0.1667, 0.8333, 0.4195], ["N", 0.0, 0.0, 0.4195], ["N", 0.1667, 0.3333, 0.4195], ["N", 0.3333, 0.6667, 0.4195], ["N", 0.3333, 0.1667, 0.4195], ["N", 0.5, 0.5, 0.4195], ["N", 0.6667, 0.8333, 0.4195], ["N", 0.5, 0.0, 0.4195], ["N", 0.6667, 0.3333, 0.4195], ["N", 0.8333, 0.6667, 0.4195], ["N", 0.8333, 0.1667, 0.4195], ["Ga", 0.0, 0.5, 0.3777], ["Ga", 0.1667, 0.8333, 0.3777], ["Ga", 0.0, 0.0, 0.3777], ["Ga", 0.1667, 0.3333, 0.3777], ["Ga", 0.3333, 0.6667, 0.3777], ["Ga", 0.3333, 0.1667, 0.3777], ["Ga", 0.5, 0.5, 0.3777], ["Ga", 0.6667, 0.8333, 0.3777], ["Ga", 0.5, 0.0, 0.3777], ["Ga", 0.6667, 0.3333, 0.3777], ["Ga", 0.8333, 0.6667, 0.3777], ["Ga", 0.8333, 0.1667, 0.3777], ["N", 0.1667, 0.6667, 0.364], ["N", 0.3333, 1.0, 0.364], ["N", 0.1667, 0.1667, 0.364], ["N", 0.3333, 0.5, 0.364], ["N", 0.5, 0.8333, 0.364], ["N", 0.5, 0.3333, 0.364], ["N", 0.6667, 0.6667, 0.364], ["N", 0.8333, 1.0, 0.364], ["N", 0.6667, 0.1667, 0.364], ["N", 0.8333, 0.5, 0.364], ["N", 0.0, 0.8333, 0.364], ["N", 1.0, 0.3333, 0.364], ["H", 0.3333, 1.0, 0.3422], ["H", 0.1667, 0.1667, 0.3422], ["H", 0.3333, 0.5, 0.3422], ["H", 0.5, 0.8333, 0.3422], ["H", 0.6667, 0.6667, 0.3422], ["H", 0.6667, 0.1667, 0.3422], ["H", 0.8333, 0.5, 0.3422], ["H", 0.0, 0.8333, 0.3422], ["H", 1.0, 0.3333, 0.3422], ["Ga", 0.0074, 0.5007, 0.9987], ["Ga", 0.168, 0.8274, 0.9988], ["Ga", 0.0095, 0.0024, 0.0002], ["Ga", 0.1768, 0.3339, 0.0015], ["Ga", 0.3342, 0.6642, 0.0028], ["Ga", 0.3364, 0.166, 0.0008], ["Ga", 0.5052, 0.4968, 0.0019], ["Ga", 0.661, 0.8227, 0.0034], ["Ga", 0.505, 0.9998, 0.0008], ["Ga", 0.6735, 0.3358, 0.9987], ["Ga", 0.8337, 0.6739, 0.0001], ["Ga", 0.8348, 0.1631, 0.999], ["N", 0.168, 0.6642, 0.0144], ["N", 0.3351, 0.9966, 0.0124], ["N", 0.1716, 0.1673, 0.0151], ["N", 0.34, 0.5015, 0.0147], ["N", 0.4993, 0.8328, 0.0152], ["N", 0.5054, 0.3296, 0.0141], ["N", 0.667, 0.6617, 0.0161], ["N", 0.8339, 0.9944, 0.0125], ["N", 0.6709, 0.1675, 0.0132], ["N", 0.8406, 0.5052, 0.012], ["N", 0.0055, 0.834, 0.0135], ["N", 0.0043, 0.3317, 0.0123], ["Ga", 0.166, 0.6664, 0.0558], ["Ga", 0.3331, 0.9991, 0.0551], ["Ga", 0.1672, 0.1665, 0.0562], ["Ga", 0.3344, 0.5002, 0.0563], ["Ga", 0.4998, 0.8337, 0.0565], ["Ga", 0.5011, 0.3325, 0.0557], ["Ga", 0.667, 0.6657, 0.0569], ["Ga", 0.8341, 0.9999, 0.0551], ["Ga", 0.6675, 0.1673, 0.0552], ["Ga", 0.8345, 0.5009, 0.0546], ["Ga", 0.0008, 0.8333, 0.0553], ["Ga", 0.0004, 0.3334, 0.0549], ["N", 0.0, 0.5, 0.0692], ["N", 0.1667, 0.8333, 0.0692], ["N", 0.0, 0.0, 0.0692], ["N", 0.1667, 0.3333, 0.0692], ["N", 0.3333, 0.6667, 0.0692], ["N", 0.3333, 0.1667, 0.0692], ["N", 0.5, 0.5, 0.0692], ["N", 0.6667, 0.8333, 0.0692], ["N", 0.5, 0.0, 0.0692], ["N", 0.6667, 0.3333, 0.0692], ["N", 0.8333, 0.6667, 0.0692], ["N", 0.8333, 0.1667, 0.0692], ["Ga", 0.0, 0.5, 0.111], ["Ga", 0.1667, 0.8333, 0.111], ["Ga", 0.0, 0.0, 0.111], ["Ga", 0.1667, 0.3333, 0.111], ["Ga", 0.3333, 0.6667, 0.111], ["Ga", 0.3333, 0.1667, 0.111], ["Ga", 0.5, 0.5, 0.111], ["Ga", 0.6667, 0.8333, 0.111], ["Ga", 0.5, 0.0, 0.111], ["Ga", 0.6667, 0.3333, 0.111], ["Ga", 0.8333, 0.6667, 0.111], ["Ga", 0.8333, 0.1667, 0.111], ["N", 0.1667, 0.6667, 0.1247], ["N", 0.3333, 1.0, 0.1247], ["N", 0.1667, 0.1667, 0.1247], ["N", 0.3333, 0.5, 0.1247], ["N", 0.5, 0.8333, 0.1247], ["N", 0.5, 0.3333, 0.1247], ["N", 0.6667, 0.6667, 0.1247], ["N", 0.8333, 1.0, 0.1247], ["N", 0.6667, 0.1667, 0.1247], ["N", 0.8333, 0.5, 0.1247], ["N", 0.0, 0.8333, 0.1247], ["N", 1.0, 0.3333, 0.1247], ["Ga", 0.1667, 0.6667, 0.1665], ["Ga", 0.3333, 1.0, 0.1665], ["Ga", 0.1667, 0.1667, 0.1665], ["Ga", 0.3333, 0.5, 0.1665], ["Ga", 0.5, 0.8333, 0.1665], ["Ga", 0.5, 0.3333, 0.1665], ["Ga", 0.6667, 0.6667, 0.1665], ["Ga", 0.8333, 1.0, 0.1665], ["Ga", 0.6667, 0.1667, 0.1665], ["Ga", 0.8333, 0.5, 0.1665], ["Ga", 0.0, 0.8333, 0.1665], ["Ga", 1.0, 0.3333, 0.1665], ["N", 0.0, 0.5, 0.1802], ["N", 0.1667, 0.8333, 0.1802], ["N", 0.0, 0.0, 0.1802], ["N", 0.1667, 0.3333, 0.1802], ["N", 0.3333, 0.6667, 0.1802], ["N", 0.3333, 0.1667, 0.1802], ["N", 0.5, 0.5, 0.1802], ["N", 0.6667, 0.8333, 0.1802], ["N", 0.5, 0.0, 0.1802], ["N", 0.6667, 0.3333, 0.1802], ["N", 0.8333, 0.6667, 0.1802], ["N", 0.8333, 0.1667, 0.1802], ["Ga", 0.0, 0.5, 0.2221], ["Ga", 0.1667, 0.8333, 0.2221], ["Ga", 0.0, 0.0, 0.2221], ["Ga", 0.1667, 0.3333, 0.2221], ["Ga", 0.3333, 0.6667, 0.2221], ["Ga", 0.3333, 0.1667, 0.2221], ["Ga", 0.5, 0.5, 0.2221], ["Ga", 0.6667, 0.8333, 0.2221], ["Ga", 0.5, 0.0, 0.2221], ["Ga", 0.6667, 0.3333, 0.2221], ["Ga", 0.8333, 0.6667, 0.2221], ["Ga", 0.8333, 0.1667, 0.2221], ["N", 0.1667, 0.6667, 0.2357], ["N", 0.3333, 1.0, 0.2357], ["N", 0.1667, 0.1667, 0.2357], ["N", 0.3333, 0.5, 0.2357], ["N", 0.5, 0.8333, 0.2357], ["N", 0.5, 0.3333, 0.2357], ["N", 0.6667, 0.6667, 0.2357], ["N", 0.8333, 1.0, 0.2357], ["N", 0.6667, 0.1667, 0.2357], ["N", 0.8333, 0.5, 0.2357], ["N", 0.0, 0.8333, 0.2357], ["N", 1.0, 0.3333, 0.2357], ["H", 0.3333, 1.0, 0.2575], ["H", 0.1667, 0.1667, 0.2575], ["H", 0.3333, 0.5, 0.2575], ["H", 0.5, 0.8333, 0.2575], ["H", 0.6667, 0.6667, 0.2575], ["H", 0.6667, 0.1667, 0.2575], ["H", 0.8333, 0.5, 0.2575], ["H", 0.0, 0.8333, 0.2575], ["H", 1.0, 0.3333, 0.2575], ["O", 0.1796, 0.8527, 0.6379], ["Ti", 0.3174, 0.8414, 0.6576], ["O", 0.8427, 0.8293, 0.8397], ["O", 0.111, 0.1212, 0.8237], ["O", 0.7014, 0.415, 0.7632], ["O", 0.8836, 0.3784, 0.9038], ["O", 0.6449, 0.6391, 0.6838], ["O", 0.8291, 0.6837, 0.6394], ["O", 0.1527, 0.3251, 0.6422], ["O", 0.5284, 0.9845, 0.9606], ["O", 0.0395, 0.5363, 0.7368], ["O", 0.5365, 0.6749, 0.8502], ["O", 0.5596, 0.1686, 0.8126], ["Nd", 0.0348, 0.2993, 0.9322], ["O", 0.2086, 0.2408, 0.9114], ["Ti", 0.4398, 0.1875, 0.8778], ["O", 0.7068, 0.6076, 0.9091], ["O", 0.8644, 0.3159, 0.693], ["Nd", 0.1838, 0.7989, 0.8569], ["O", 0.2284, 0.6028, 0.8576], ["O", 0.0338, 0.02, 0.9612], ["Ti", 0.1855, 0.6659, 0.9331], ["O", 0.7418, 0.03, 0.841], ["O", 0.1439, 0.3043, 0.7537], ["Nd", 0.9088, 0.5393, 0.7836], ["Ti", 0.2776, 0.2754, 0.7351], ["Nd", 0.3744, 0.5427, 0.671], ["O", 0.9728, 0.926, 0.9028], ["O", 0.9871, 0.0102, 0.6384], ["O", 0.5786, 0.7738, 0.9155], ["O", 0.2401, 0.1069, 0.7196], ["Nd", 0.5603, 0.8875, 0.873], ["Nd", 0.8594, 0.5566, 0.9351], ["O", 0.4383, 0.7195, 0.7877], ["Nd", 0.2775, 0.5896, 0.7489], ["O", 0.3893, 0.9493, 0.6912], ["O", 0.318, 0.8257, 0.7449], ["Ti", 0.4909, 0.898, 0.7185], ["O", 0.0609, 0.9544, 0.7663], ["Nd", 0.1415, 0.862, 0.7244], ["O", 0.8379, 0.1548, 0.9596], ["Ti", 0.1596, 0.0234, 0.7986], ["O", 0.8289, 0.9066, 0.7228], ["Nd", 0.8276, 0.9311, 0.9377], ["O", 0.1439, 0.7066, 0.6848], ["O", 0.592, 0.9923, 0.7513], ["Ti", 0.8684, 0.854, 0.7563], ["Nd", 0.1769, 0.9833, 0.9274], ["O", 0.573, 0.1321, 0.8772], ["Ti", 0.0386, 0.4791, 0.877], ["O", 0.7881, 0.0576, 0.9025], ["Nd", 0.6761, 0.8458, 0.8066], ["O", 0.4373, 0.4062, 0.7531], ["O", 0.7335, 0.4749, 0.822], ["Nd", 0.8188, 0.8822, 0.673], ["O", 0.3106, 0.4594, 0.82], ["O", 0.4763, 0.9797, 0.6381], ["O", 0.2209, 0.3489, 0.9626], ["O", 0.9113, 0.7107, 0.7439], ["Nd", 0.1923, 0.129, 0.6688], ["O", 0.3618, 0.8151, 0.9152], ["O", 0.6863, 0.3725, 0.6373], ["O", 0.7133, 0.712, 0.7737], ["Ti", 0.9965, 0.701, 0.6598], ["Nd", 0.9484, 0.042, 0.8639], ["O", 0.8512, 0.0029, 0.7757], ["Nd", 0.8281, 0.1184, 0.7345], ["O", 0.3644, 0.1732, 0.6392], ["O", 0.5955, 0.3742, 0.6887], ["O", 0.5149, 0.4763, 0.9625], ["O", 0.4683, 0.341, 0.8565], ["Nd", 0.7538, 0.26, 0.8386], ["O", 0.3381, 0.6985, 0.6406], ["Ti", 0.3219, 0.6336, 0.8189], ["O", 0.161, 0.8018, 0.9593], ["Nd", 0.6658, 0.5402, 0.7294], ["O", 0.2704, 0.0247, 0.8773], ["O", 0.1242, 0.4581, 0.6856], ["O", 0.6086, 0.7714, 0.9651], ["O", 0.0026, 0.566, 0.6373], ["Ti", 0.665, 0.5048, 0.6606], ["Nd", 0.5187, 0.3508, 0.7981], ["Ti", 0.5865, 0.6159, 0.9341], ["O", 0.4649, 0.2429, 0.9142], ["O", 0.0796, 0.6972, 0.9075], ["Nd", 0.6648, 0.1798, 0.9265], ["O", 0.1662, 0.5695, 0.7964], ["Nd", 0.6201, 0.1824, 0.6689], ["O", 0.9646, 0.5625, 0.856], ["Ti", 0.9899, 0.2803, 0.6671], ["O", 0.3275, 0.1305, 0.7829], ["O", 0.1713, 0.5154, 0.9098], ["Ti", 0.9998, 0.5081, 0.6996], ["Ti", 0.347, 0.3212, 0.9394], ["O", 0.7072, 0.3479, 0.9598], ["O", 0.3324, 0.1729, 0.9614], ["O", 0.0383, 0.5132, 0.9583], ["Nd", 0.0786, 0.301, 0.8018], ["O", 0.8702, 0.5705, 0.6863], ["O", 0.3287, 0.6734, 0.9623], ["Ti", 0.478, 0.8146, 0.9444], ["O", 0.0213, 0.8673, 0.6819], ["O", 0.8886, 0.3244, 0.7978], ["Nd", 0.4241, 0.9638, 0.7889], ["O", 0.3013, 0.3567, 0.7008], ["O", 0.4299, 0.4931, 0.9153], ["Nd", 0.3238, 0.4457, 0.8707], ["O", 0.0294, 0.3228, 0.8603], ["O", 0.3998, 0.8381, 0.8335], ["O", 0.5163, 0.4987, 0.6384], ["O", 0.9798, 0.1457, 0.6889], ["O", 0.8362, 0.1916, 0.6411], ["O", 0.6558, 0.0068, 0.6972], ["Nd", 0.7247, 0.6141, 0.8573], ["O", 0.8093, 0.699, 0.9617], ["O", 0.1802, 0.8799, 0.8118], ["O", 0.4413, 0.7155, 0.7115]]}, "structure_after_r2scan": {"lattice_angstrom": [[9.567, 5.524, 0.0], [-9.567, 5.524, 0.0], [0.0, 0.0, 46.784]], "sites_fractional": [["Ga", 0.9995, 0.5076, 0.6006], ["Ga", 0.1684, 0.8371, 0.5984], ["Ga", 0.0, 0.0027, 0.6009], ["Ga", 0.1622, 0.3305, 0.6031], ["Ga", 0.3315, 0.6686, 0.6011], ["Ga", 0.3362, 0.1688, 0.6013], ["Ga", 0.4982, 0.4964, 0.6007], ["Ga", 0.6671, 0.836, 0.5917], ["Ga", 0.4977, 0.0026, 0.5993], ["Ga", 0.6674, 0.3396, 0.5991], ["Ga", 0.8344, 0.6687, 0.601], ["Ga", 0.8333, 0.174, 0.6023], ["N", 0.1697, 0.6702, 0.5857], ["N", 0.3337, 0.0022, 0.5852], ["N", 0.167, 0.1693, 0.5869], ["N", 0.331, 0.5005, 0.5884], ["N", 0.4982, 0.8341, 0.586], ["N", 0.4995, 0.335, 0.5854], ["N", 0.6661, 0.6672, 0.5864], ["N", 0.8329, 0.0066, 0.5863], ["N", 0.6661, 0.169, 0.5869], ["N", 0.8337, 0.5052, 0.5853], ["N", 0.9994, 0.8351, 0.5865], ["N", 0.0002, 0.3383, 0.5877], ["Ga", 0.1667, 0.6668, 0.5444], ["Ga", 0.3331, 0.001, 0.5441], ["Ga", 0.1676, 0.1678, 0.5453], ["Ga", 0.3322, 0.4993, 0.5456], ["Ga", 0.4973, 0.8332, 0.5436], ["Ga", 0.4995, 0.3327, 0.5444], ["Ga", 0.6668, 0.6641, 0.5438], ["Ga", 0.836, 0.0037, 0.5439], ["Ga", 0.6671, 0.1674, 0.5449], ["Ga", 0.8337, 0.5007, 0.5443], ["Ga", 0.9998, 0.8335, 0.5447], ["Ga", 0.0008, 0.3345, 0.5455], ["N", 0.0, 0.5, 0.5305], ["N", 0.1667, 0.8333, 0.5305], ["N", 0.0, 0.0, 0.5305], ["N", 0.1667, 0.3333, 0.5305], ["N", 0.3333, 0.6667, 0.5305], ["N", 0.3333, 0.1667, 0.5305], ["N", 0.5, 0.5, 0.5305], ["N", 0.6667, 0.8333, 0.5305], ["N", 0.5, 0.0, 0.5305], ["N", 0.6667, 0.3333, 0.5305], ["N", 0.8333, 0.6667, 0.5305], ["N", 0.8333, 0.1667, 0.5305], ["Ga", 0.0, 0.5, 0.4887], ["Ga", 0.1667, 0.8333, 0.4887], ["Ga", 0.0, 0.0, 0.4887], ["Ga", 0.1667, 0.3333, 0.4887], ["Ga", 0.3333, 0.6667, 0.4887], ["Ga", 0.3333, 0.1667, 0.4887], ["Ga", 0.5, 0.5, 0.4887], ["Ga", 0.6667, 0.8333, 0.4887], ["Ga", 0.5, 0.0, 0.4887], ["Ga", 0.6667, 0.3333, 0.4887], ["Ga", 0.8333, 0.6667, 0.4887], ["Ga", 0.8333, 0.1667, 0.4887], ["N", 0.1667, 0.6667, 0.475], ["N", 0.3333, 1.0, 0.475], ["N", 0.1667, 0.1667, 0.475], ["N", 0.3333, 0.5, 0.475], ["N", 0.5, 0.8333, 0.475], ["N", 0.5, 0.3333, 0.475], ["N", 0.6667, 0.6667, 0.475], ["N", 0.8333, 1.0, 0.475], ["N", 0.6667, 0.1667, 0.475], ["N", 0.8333, 0.5, 0.475], ["N", 0.0, 0.8333, 0.475], ["N", 1.0, 0.3333, 0.475], ["Ga", 0.1667, 0.6667, 0.4332], ["Ga", 0.3333, 1.0, 0.4332], ["Ga", 0.1667, 0.1667, 0.4332], ["Ga", 0.3333, 0.5, 0.4332], ["Ga", 0.5, 0.8333, 0.4332], ["Ga", 0.5, 0.3333, 0.4332], ["Ga", 0.6667, 0.6667, 0.4332], ["Ga", 0.8333, 1.0, 0.4332], ["Ga", 0.6667, 0.1667, 0.4332], ["Ga", 0.8333, 0.5, 0.4332], ["Ga", 0.0, 0.8333, 0.4332], ["Ga", 1.0, 0.3333, 0.4332], ["N", 0.0, 0.5, 0.4195], ["N", 0.1667, 0.8333, 0.4195], ["N", 0.0, 0.0, 0.4195], ["N", 0.1667, 0.3333, 0.4195], ["N", 0.3333, 0.6667, 0.4195], ["N", 0.3333, 0.1667, 0.4195], ["N", 0.5, 0.5, 0.4195], ["N", 0.6667, 0.8333, 0.4195], ["N", 0.5, 0.0, 0.4195], ["N", 0.6667, 0.3333, 0.4195], ["N", 0.8333, 0.6667, 0.4195], ["N", 0.8333, 0.1667, 0.4195], ["Ga", 0.0, 0.5, 0.3777], ["Ga", 0.1667, 0.8333, 0.3777], ["Ga", 0.0, 0.0, 0.3777], ["Ga", 0.1667, 0.3333, 0.3777], ["Ga", 0.3333, 0.6667, 0.3777], ["Ga", 0.3333, 0.1667, 0.3777], ["Ga", 0.5, 0.5, 0.3777], ["Ga", 0.6667, 0.8333, 0.3777], ["Ga", 0.5, 0.0, 0.3777], ["Ga", 0.6667, 0.3333, 0.3777], ["Ga", 0.8333, 0.6667, 0.3777], ["Ga", 0.8333, 0.1667, 0.3777], ["N", 0.1667, 0.6667, 0.364], ["N", 0.3333, 1.0, 0.364], ["N", 0.1667, 0.1667, 0.364], ["N", 0.3333, 0.5, 0.364], ["N", 0.5, 0.8333, 0.364], ["N", 0.5, 0.3333, 0.364], ["N", 0.6667, 0.6667, 0.364], ["N", 0.8333, 1.0, 0.364], ["N", 0.6667, 0.1667, 0.364], ["N", 0.8333, 0.5, 0.364], ["N", 0.0, 0.8333, 0.364], ["N", 1.0, 0.3333, 0.364], ["H", 0.3333, 1.0, 0.3422], ["H", 0.1667, 0.1667, 0.3422], ["H", 0.3333, 0.5, 0.3422], ["H", 0.5, 0.8333, 0.3422], ["H", 0.6667, 0.6667, 0.3422], ["H", 0.6667, 0.1667, 0.3422], ["H", 0.8333, 0.5, 0.3422], ["H", 0.0, 0.8333, 0.3422], ["H", 1.0, 0.3333, 0.3422], ["Ga", 0.0052, 0.4994, 0.998], ["Ga", 0.1637, 0.8254, 0.9961], ["Ga", 0.0073, 0.0015, 0.9996], ["Ga", 0.1687, 0.3318, 0.0013], ["Ga", 0.3319, 0.663, 0.0026], ["Ga", 0.334, 0.1662, 0.0006], ["Ga", 0.5014, 0.4968, 0.0018], ["Ga", 0.6606, 0.8257, 0.0034], ["Ga", 0.5014, 0.9976, 0.9995], ["Ga", 0.6712, 0.3336, 0.997], ["Ga", 0.8282, 0.6696, 0.9981], ["Ga", 0.832, 0.1611, 0.9983], ["N", 0.1661, 0.6645, 0.0136], ["N", 0.3316, 0.9952, 0.0116], ["N", 0.169, 0.1671, 0.0149], ["N", 0.3347, 0.4984, 0.0146], ["N", 0.4966, 0.8321, 0.0151], ["N", 0.5046, 0.3302, 0.0135], ["N", 0.6648, 0.6619, 0.0154], ["N", 0.8337, 0.9953, 0.013], ["N", 0.6675, 0.1654, 0.0125], ["N", 0.8374, 0.5031, 0.0113], ["N", 0.0008, 0.8303, 0.0124], ["N", 0.9992, 0.3305, 0.0125], ["Ga", 0.1656, 0.6668, 0.0552], ["Ga", 0.3324, 0.9984, 0.0544], ["Ga", 0.1668, 0.1666, 0.0559], ["Ga", 0.3337, 0.4997, 0.0561], ["Ga", 0.4994, 0.8338, 0.0563], ["Ga", 0.5012, 0.3325, 0.0552], ["Ga", 0.6671, 0.6657, 0.0564], ["Ga", 0.8342, 0.0002, 0.0551], ["Ga", 0.6669, 0.167, 0.0546], ["Ga", 0.8339, 0.5007, 0.054], ["Ga", 0.0003, 0.8325, 0.0544], ["Ga", 0.9995, 0.3332, 0.0548], ["N", 0.0, 0.5, 0.0692], ["N", 0.1667, 0.8333, 0.0692], ["N", 0.0, 0.0, 0.0692], ["N", 0.1667, 0.3333, 0.0692], ["N", 0.3333, 0.6667, 0.0692], ["N", 0.3333, 0.1667, 0.0692], ["N", 0.5, 0.5, 0.0692], ["N", 0.6667, 0.8333, 0.0692], ["N", 0.5, 0.0, 0.0692], ["N", 0.6667, 0.3333, 0.0692], ["N", 0.8333, 0.6667, 0.0692], ["N", 0.8333, 0.1667, 0.0692], ["Ga", 0.0, 0.5, 0.111], ["Ga", 0.1667, 0.8333, 0.111], ["Ga", 0.0, 0.0, 0.111], ["Ga", 0.1667, 0.3333, 0.111], ["Ga", 0.3333, 0.6667, 0.111], ["Ga", 0.3333, 0.1667, 0.111], ["Ga", 0.5, 0.5, 0.111], ["Ga", 0.6667, 0.8333, 0.111], ["Ga", 0.5, 0.0, 0.111], ["Ga", 0.6667, 0.3333, 0.111], ["Ga", 0.8333, 0.6667, 0.111], ["Ga", 0.8333, 0.1667, 0.111], ["N", 0.1667, 0.6667, 0.1247], ["N", 0.3333, 1.0, 0.1247], ["N", 0.1667, 0.1667, 0.1247], ["N", 0.3333, 0.5, 0.1247], ["N", 0.5, 0.8333, 0.1247], ["N", 0.5, 0.3333, 0.1247], ["N", 0.6667, 0.6667, 0.1247], ["N", 0.8333, 1.0, 0.1247], ["N", 0.6667, 0.1667, 0.1247], ["N", 0.8333, 0.5, 0.1247], ["N", 0.0, 0.8333, 0.1247], ["N", 1.0, 0.3333, 0.1247], ["Ga", 0.1667, 0.6667, 0.1665], ["Ga", 0.3333, 1.0, 0.1665], ["Ga", 0.1667, 0.1667, 0.1665], ["Ga", 0.3333, 0.5, 0.1665], ["Ga", 0.5, 0.8333, 0.1665], ["Ga", 0.5, 0.3333, 0.1665], ["Ga", 0.6667, 0.6667, 0.1665], ["Ga", 0.8333, 1.0, 0.1665], ["Ga", 0.6667, 0.1667, 0.1665], ["Ga", 0.8333, 0.5, 0.1665], ["Ga", 0.0, 0.8333, 0.1665], ["Ga", 1.0, 0.3333, 0.1665], ["N", 0.0, 0.5, 0.1802], ["N", 0.1667, 0.8333, 0.1802], ["N", 0.0, 0.0, 0.1802], ["N", 0.1667, 0.3333, 0.1802], ["N", 0.3333, 0.6667, 0.1802], ["N", 0.3333, 0.1667, 0.1802], ["N", 0.5, 0.5, 0.1802], ["N", 0.6667, 0.8333, 0.1802], ["N", 0.5, 0.0, 0.1802], ["N", 0.6667, 0.3333, 0.1802], ["N", 0.8333, 0.6667, 0.1802], ["N", 0.8333, 0.1667, 0.1802], ["Ga", 0.0, 0.5, 0.2221], ["Ga", 0.1667, 0.8333, 0.2221], ["Ga", 0.0, 0.0, 0.2221], ["Ga", 0.1667, 0.3333, 0.2221], ["Ga", 0.3333, 0.6667, 0.2221], ["Ga", 0.3333, 0.1667, 0.2221], ["Ga", 0.5, 0.5, 0.2221], ["Ga", 0.6667, 0.8333, 0.2221], ["Ga", 0.5, 0.0, 0.2221], ["Ga", 0.6667, 0.3333, 0.2221], ["Ga", 0.8333, 0.6667, 0.2221], ["Ga", 0.8333, 0.1667, 0.2221], ["N", 0.1667, 0.6667, 0.2357], ["N", 0.3333, 1.0, 0.2357], ["N", 0.1667, 0.1667, 0.2357], ["N", 0.3333, 0.5, 0.2357], ["N", 0.5, 0.8333, 0.2357], ["N", 0.5, 0.3333, 0.2357], ["N", 0.6667, 0.6667, 0.2357], ["N", 0.8333, 1.0, 0.2357], ["N", 0.6667, 0.1667, 0.2357], ["N", 0.8333, 0.5, 0.2357], ["N", 0.0, 0.8333, 0.2357], ["N", 1.0, 0.3333, 0.2357], ["H", 0.3333, 1.0, 0.2575], ["H", 0.1667, 0.1667, 0.2575], ["H", 0.3333, 0.5, 0.2575], ["H", 0.5, 0.8333, 0.2575], ["H", 0.6667, 0.6667, 0.2575], ["H", 0.6667, 0.1667, 0.2575], ["H", 0.8333, 0.5, 0.2575], ["H", 0.0, 0.8333, 0.2575], ["H", 1.0, 0.3333, 0.2575], ["O", 0.1806, 0.8401, 0.6385], ["Ti", 0.3263, 0.8433, 0.6578], ["O", 0.8098, 0.7861, 0.8404], ["O", 0.0912, 0.0869, 0.8244], ["O", 0.7296, 0.4046, 0.7639], ["O", 0.8703, 0.3584, 0.9039], ["O", 0.6405, 0.6269, 0.6858], ["O", 0.8266, 0.6753, 0.6409], ["O", 0.1472, 0.3184, 0.643], ["O", 0.5162, 0.9752, 0.9593], ["O", 0.0361, 0.5232, 0.7403], ["O", 0.5092, 0.6504, 0.8469], ["O", 0.5735, 0.133, 0.8092], ["Nd", 0.0077, 0.2637, 0.9268], ["O", 0.1959, 0.2217, 0.912], ["Ti", 0.4259, 0.1474, 0.8773], ["O", 0.7011, 0.5707, 0.9059], ["O", 0.8582, 0.3015, 0.6957], ["Nd", 0.1748, 0.7657, 0.8564], ["O", 0.2226, 0.5714, 0.8594], ["O", 0.0296, 0.0134, 0.9609], ["Ti", 0.1852, 0.6394, 0.9317], ["O", 0.7324, 0.9989, 0.8419], ["O", 0.1722, 0.3183, 0.7542], ["Nd", 0.9238, 0.5143, 0.7919], ["Ti", 0.2894, 0.2718, 0.7333], ["Nd", 0.3746, 0.5403, 0.6734], ["O", 0.9694, 0.9086, 0.9033], ["O", 0.9777, 0.0023, 0.6388], ["O", 0.5827, 0.7495, 0.9146], ["O", 0.2319, 0.0968, 0.7196], ["Nd", 0.5495, 0.8622, 0.8728], ["Nd", 0.8623, 0.5433, 0.9332], ["O", 0.4359, 0.7043, 0.7899], ["Nd", 0.2668, 0.5799, 0.7517], ["O", 0.3784, 0.9374, 0.6923], ["O", 0.3083, 0.8147, 0.7463], ["Ti", 0.4784, 0.883, 0.7202], ["O", 0.0609, 0.9447, 0.7667], ["Nd", 0.1415, 0.8582, 0.7248], ["O", 0.8295, 0.1431, 0.9593], ["Ti", 0.1479, 0.9886, 0.8006], ["O", 0.8243, 0.9008, 0.7222], ["Nd", 0.8259, 0.9147, 0.9374], ["O", 0.1318, 0.69, 0.6877], ["O", 0.5815, 0.9701, 0.7529], ["Ti", 0.8668, 0.8446, 0.7554], ["Nd", 0.1819, 0.9886, 0.9267], ["O", 0.5686, 0.1022, 0.876], ["Ti", 0.034, 0.4615, 0.8773], ["O", 0.7853, 0.044, 0.9041], ["Nd", 0.6745, 0.8253, 0.8056], ["O", 0.4578, 0.3719, 0.7508], ["O", 0.7199, 0.4383, 0.8245], ["Nd", 0.8226, 0.863, 0.6743], ["O", 0.2957, 0.4229, 0.822], ["O", 0.4825, 0.9829, 0.6387], ["O", 0.1924, 0.3415, 0.9618], ["O", 0.915, 0.7136, 0.7401], ["Nd", 0.1796, 0.1204, 0.6699], ["O", 0.3647, 0.7929, 0.9133], ["O", 0.6765, 0.3625, 0.6377], ["O", 0.7115, 0.6982, 0.7712], ["Ti", 0.9969, 0.6865, 0.6617], ["Nd", 0.9292, 0.9993, 0.8628], ["O", 0.8503, 0.9934, 0.7757], ["Nd", 0.8106, 0.0955, 0.7339], ["O", 0.3461, 0.162, 0.6393], ["O", 0.5967, 0.361, 0.6899], ["O", 0.4913, 0.4768, 0.9625], ["O", 0.4499, 0.3099, 0.8601], ["Nd", 0.7508, 0.2244, 0.8396], ["O", 0.3445, 0.6955, 0.6414], ["Ti", 0.3272, 0.6057, 0.822], ["O", 0.156, 0.8002, 0.9566], ["Nd", 0.6879, 0.527, 0.7307], ["O", 0.2523, 0.9891, 0.8757], ["O", 0.1197, 0.4475, 0.6878], ["O", 0.6182, 0.7861, 0.965], ["O", 0.0011, 0.5559, 0.6378], ["Ti", 0.6593, 0.4945, 0.6626], ["Nd", 0.5392, 0.3082, 0.7931], ["Ti", 0.5876, 0.5951, 0.9309], ["O", 0.439, 0.1709, 0.9147], ["O", 0.0725, 0.6524, 0.9035], ["Nd", 0.6557, 0.1642, 0.9256], ["O", 0.1674, 0.5463, 0.798], ["Nd", 0.6304, 0.1811, 0.6705], ["O", 0.9687, 0.527, 0.8501], ["Ti", 0.986, 0.2736, 0.6685], ["O", 0.3239, 0.0906, 0.7884], ["O", 0.1734, 0.4893, 0.912], ["Ti", 0.9961, 0.497, 0.7031], ["Ti", 0.3234, 0.3218, 0.9417], ["O", 0.7007, 0.3422, 0.958], ["O", 0.3249, 0.1797, 0.9615], ["O", 0.0352, 0.51, 0.958], ["Nd", 0.0828, 0.2737, 0.7999], ["O", 0.863, 0.5539, 0.6874], ["O", 0.3304, 0.6667, 0.9621], ["Ti", 0.4796, 0.8057, 0.944], ["O", 0.025, 0.8608, 0.6817], ["O", 0.8966, 0.3013, 0.801], ["Nd", 0.4082, 0.9251, 0.7912], ["O", 0.303, 0.3438, 0.6984], ["O", 0.4296, 0.4659, 0.9124], ["Nd", 0.2888, 0.3959, 0.872], ["O", 0.0267, 0.2914, 0.8675], ["O", 0.3849, 0.8158, 0.8362], ["O", 0.5113, 0.4981, 0.6397], ["O", 0.972, 0.1329, 0.6889], ["O", 0.8321, 0.1947, 0.6417], ["O", 0.6414, 0.9968, 0.698], ["Nd", 0.6692, 0.5646, 0.856], ["O", 0.7926, 0.6773, 0.959], ["O", 0.1454, 0.8279, 0.8116], ["O", 0.4268, 0.7007, 0.7125]]}, "definitions": "The barrier for holes is the channel's valence edge less the insulator's, and that for electrons is the insulator's conduction edge less the channel's. By our own rule, the glass's valence edge passes over one filled level for every 20 anions, which in oxides usually puts it 0.2 to 0.7 eV under the highest, and with nitrogen can put it further. Its conduction edge passes over up to as many empty levels that are spread over fewer than ten atoms.", "run_times": ["r²SCAN and HSE06 on the channel's crystal in our DFT code (4 atoms): 11 s on 16 vCPUs (Intel Xeon).", "melt, quench and vibrations of the glass with PET-MAD, 6 runs (100 atoms): 1,339 to 1,452 s each on 4 vCPUs (AMD EPYC).", "r²SCAN relaxation of the glass in our DFT code, 6 runs (100 atoms): 347 to 812 s each on 16 vCPUs (AMD EPYC, Intel Xeon).", "levels of the glass in our DFT code, once with HSE06 and twice with dielectric-dependent PBE0, 6 runs (100 atoms): 278 to 523 s each on 16 vCPUs (AMD EPYC, Intel Xeon).", "melt and quench of the insulator on the channel with PET-MAD, 10 runs (285 atoms): 710 to 1,523 s each on 16 vCPUs (AMD EPYC, Intel Xeon).", "r²SCAN relaxation of the stack in our DFT code, 10 runs (375 atoms): 509 to 1,657 s each on 16 vCPUs (AMD EPYC, Intel Xeon)."]}